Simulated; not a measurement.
{"formula": "Mn4C", "space_group": "Pm-3m", "property": "magnetic moments under pressure", "method": {"name": "r²SCAN, from cells of slightly less and more volume with the shape and atoms relaxed, at 0 K", "program": "dft", "known_error": "In our tests of r²SCAN on three strongly magnetic metals, the net moment's fall with pressure was within 12% of the measured one in two of them, but three times too small in YFe₂, and in 29 crystals whose d ln m/d ln V was 1 or more, another meta-GGA found no magnetic order in half, and typically differed by a factor of two in the rest."}, "notes": ["r²SCAN can give V, Cr or Mn moments that are too large, or that the real metal lacks, and may then make it far too soft. In one test, on ten metals in which a third or more of the atoms were of those elements and had at least 1 μB, three bulk moduli were 24 to 43% below the measured ones, and the rest within 18%.", "The remaining notes are on the crystal's structure and ground state.", "r²SCAN can give a metal moments that are too large, or that the real one lacks, and can choose the wrong order.", "r²SCAN's large moments on Mn made several metals' volumes over 5% too large in our tests."], "values": {"log_moment_slope_with_log_volume": 0.71, "hydrostatic_bulk_modulus_GPa": 106}, "structure": {"cell": {"a": 3.998}, "sites": [["Mn", "1a", 0, 0, 0], ["Mn", "3c", 0, 0.5, 0.5], ["C", "1b", 0.5, 0.5, 0.5]], "relaxed_in": "r²SCAN", "starting_structure": "a calculated one from the Alexandria database"}, "ground_state": {"method": "r²SCAN", "program": "dft", "energy_above_hull_meV_per_atom": 0, "magnetic_order": "ferrimagnetic"}, "notes_on_the_results": {"notes": ["With 2% less and more volume (steps of 0.02 in ln V), and the shape and atoms relaxed, in the same magnetic order, the pressure changes by +2.24 and −2.01 GPa, which is a bulk modulus of 106 GPa.", "The integral of the spin density's size, which is 3.09 μB per atom, changes by −1.44% when squeezed and by +1.41% when stretched, so d ln m/d ln V is 0.71. The net moment changes by −0.120 and +0.119 μB per formula unit."]}, "run_times": {"this_property": ["r²SCAN relaxation in a fixed cell, 3 runs (5 atoms, 1,372 k-points, spin-polarised, 1 step): 10 to 12 s each on 4 vCPUs (AMD EPYC), summing to 33 s."]}}